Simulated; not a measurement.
{"formula": "RuPt2", "space_group": "Cmcm", "property": "electric field gradients and quadrupole couplings", "method": {"name": "r²SCAN", "program": "dft", "known_error": "These runs use the DFT code's usual PAW data, as the ground state did."}, "notes": ["The gradients are for atoms at rest. Vzz is the tensor's principal value of largest size. A coupling is the size of eQVzz/h, for the isotope's tabulated quadrupole moment Q (Stone, IAEA, INDC(NDS)-0833, 2021). A site's number counts its element's sites in the structure's order.", "Spin–orbit coupling is left out, which can move the gradients at and beside Pt. In our tests it moved some heavy elements' by next to nothing, and Bi's in Bi₂Se₃ by over half.", "The gradients are those of the magnetic state, whose order, uneven filling of the orbitals or slight distortion can give a site a gradient or an asymmetry that the structure's symmetry forbids. Where it makes a site's atoms differ, the largest is given. An NQR line leaves out the hyperfine field of that order, which would split it.", "The remaining notes are on the crystal's structure and ground state.", "The magnetic orders were compared without spin–orbit coupling, which is strong on Ru, and can change which is lowest."], "caution": "Some of these results are doubtful; see the notes after them.", "values": {"sites": {"Ru": {"Vzz_1e21_V_per_m2": -1.21, "asymmetry": 0.76, "isotope": "101Ru", "quadrupole_coupling_size_MHz": 13.4, "highest_NQR_line_MHz": 3.69}, "Pt1": {"Vzz_1e21_V_per_m2": 3.06, "asymmetry": 0.79, "Vzz_axis": "along a"}, "Pt2": {"Vzz_1e21_V_per_m2": 0.94, "asymmetry": 0.97}}}, "structure": {"cell": {"a": 3.885, "b": 11.714, "c": 3.886}, "sites": [["Ru", "4c", 0, 0.078, 0.25], ["Pt", "4c", 0, 0.4197, 0.25], ["Pt", "4c", 0, 0.7484, 0.25]], "relaxed_in": "r²SCAN", "starting_structure": "a calculated one from the Alexandria database"}, "ground_state": {"method": "r²SCAN", "program": "dft", "energy_above_hull_meV_per_atom": 43, "magnetic_order": "antiferromagnetic"}, "notes_on_the_results": {"notes": ["At Pt1, a coarser mesh of k-points changes the gradient by 7%.", "At Pt2, a coarser mesh of k-points changes the gradient by 19%.", "By Löwdin's projections in the DFT code, Pt1's d orbitals hold 8.86 electrons, and dxy + dx²−y² − (dxz + dyz)/2 − dz² is +0.04, with z along the axis of Vzz; Pt2's d orbitals hold 8.90 electrons, and dxy + dx²−y² − (dxz + dyz)/2 − dz² is 0.00, with z along the axis of Vzz. These counts move charge from anions to cations, so they compare only between sites with like neighbours, and to about 0.03 electron. A positive imbalance makes Vzz more positive, but uneven p orbitals, which aren't counted, often outweigh it.", "The gradient at Pt1 and Pt2 is what is left of large parts that cancel.", "At Ru, a coarser mesh of k-points may change the gradient by up to a quarter, or by 0.04 × 10²¹ V/m² where it is small.", "We haven't compared a gradient at Pt1 and Pt2 with measurement, so the known error doesn't cover it.", "Where the asymmetry is near 1, Vzz's sign and axis say little.", "The remaining notes are on the crystal's structure and ground state.", "Another structure of this formula, one from Alexandria in space group I4/mmm, lies 15 meV per atom below the crystal.", "Only some starts reach its moments, and DFT often gives such a metal moments that the real one lacks, so this one's may not be real."]}, "run_times": {"this_property": ["r²SCAN single point with electric field gradients (12 atoms, 1,008 k-points, spin-polarised): 83 s on 16 vCPUs (Intel Xeon).", "r²SCAN single point with electric field gradients on a coarser k-mesh as a check (12 atoms, 480 k-points, spin-polarised): 85 s on 16 vCPUs (Intel Xeon).", "r²SCAN single point (12 atoms, 640 k-points, spin-polarised): 31 s on 16 vCPUs (AMD EPYC).", "Together these used 53 vCPU-minutes."]}}